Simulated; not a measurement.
{"step": "Ru(tmm)(CO)3* → Ru(CH2C(CH)CH2)(CO)3* + H*", "covered_by": "tmm*, 5 in the cell, or 3.1 a nm²", "abbreviations": {"tmm": "trimethylenemethane, C4H6"}, "face": "Ru(0001)", "about": "Part of a network of reactions for the thermal atomic layer deposition of Ru on itself. The slab was cut from the crystal at rev-vdW-DF2's lattice (a = 2.711, c = 4.276 Å), and is 6.4 Å thick, with its lowest 50% of atoms held. In rev-vdW-DF2's tests of this slab with Cl, CO and an adatom, a finer k-mesh than the energies' moved an energy of adsorption by up to 0.01 eV (0.5%), a wider cell (where the site was the same) by 0.01 eV (0.6%), and more held layers by 0.07 eV (3.3%), where the percentages are of those energies' mean size.", "method": "Plane-wave PAW DFT in our DFT code. rev-vdW-DF2 made the structures and vibrations, from starts that learned potentials proposed, and r²SCAN+rVV10, optB88-vdW and RPBE are single points on those structures. optB88-vdW is close kin to rev-vdW-DF2, so their agreement shows little. RPBE has no dispersion, so it binds large fragments too weakly, to the slab and to each other. A star marks what is adsorbed. Energies are electronic, with no zero-point energy unless they say so. PET-MAD ran with D3 dispersion. The slab is Ru100, with its lowest 50 atoms held, in a cell of 1.59 nm² by 27.5 Å, with a dipole correction. Its k-mesh is 2×2 shifted for structures and 3×3 shifted for energies, which are extrapolated from a Gaussian smearing of 0.2 eV. Each energy had a search for lower electronic states. rev-vdW-DF2's also tested for a magnet, and the other methods have spin only where it found one. In a bond or a structure the slab's atoms are marked (s) and the layer's (l), and z is from the slab's highest atom under the layer alone. Atoms count as bonded within 1.22 times the sum of their covalent radii plus 0.1 Å, and hollows of different stacking aren't told apart. Wavenumbers are with the slab held still, so by the reduced mass the stretch of a bond to one of its atoms is too low, by up to about half where that atom is much the lighter. The layer is held still too, so the stretch of a heavy atom's bond to one of its light atoms can be several times too low. The layer's copies are spectators, and whatever the equation names is added to them. Every structure has that same count, which stay whole on the slab but are arranged anew, and its energy is taken against the layer alone, as its own search arranged it, which needn't be the lowest way. What is added can squeeze the spectators into the rest of a small cell, which can cost more than on a wide face at this coverage. Only a metal atom that is added, bare or in a complex, may bond to spectators, and not if one of its ligands is their like. Any other bond to one counts as another species, and so as another step. Whether such a layer would form, or last at a process's temperature, isn't tested here. Each reactant and product is at its lowest found, in a cell of its own with the whole layer. But Ru(tmm)(CO)3* was sought by landing the free molecule, so a lower form may lie behind a barrier. A path may pass through such a form, and the values still count from the given one.", "the_layer_alone_in_rev-vdW-DF2": {"copies_by_their_bonds": {"C to 1 Ru (×4)": 3, "C to 1 Ru (×3)": 2}}, "search": "The learned potential PET-MAD began 18 scans and 40 guesses with the bonds half made, tried tops in 64 further arrangements of the spectators, and refined the lowest. DFT tried 1 of its lowest paths, and a lower one may exist. Moves between sites, of the spectators too, are taken to be faster than the step.", "known_errors": ["Against 15 barriers of small molecules on Ru, Rh, Ir and NiAl, derived from measurements (three are those of functionals that match molecular beams, one of them RPBE), the mean absolute error was 0.41 eV (46% of the mean size) in rev-vdW-DF2, 0.50 (55%) in r²SCAN+rVV10, 0.35 (39%) in optB88-vdW and 0.16 (18%) in RPBE. On average rev-vdW-DF2 put the 7 from the gas 0.56 eV (77%) too low, the 5 splittings on the surface 0.29 eV (31%) too low and the 3 recombinations 0.28 eV (22%) too high. In rev-vdW-DF2, 29 differences between them of over 0.2 eV (0.87 on average) were 58% off, and 86% had the right sign. So rev-vdW-DF2 missed our pass mark (0.2 eV and 25%, with differences under 50% off and 85% right in sign). RPBE met it. Trends between faces are barely tested. No measured case had a halogen, a precursor or a large ligand, or was on Mo or a silicide.", "In all 26 whole reactions that were checked against tabulated enthalpies (of metal halides, carbonyls and RuO₄), all four methods put the way from the gaseous precursor to the film too far uphill, by a mean 1.6 to 1.9 eV a molecule (47% to 57% of the mean size). Their spread doesn't show this error, and how it's shared among the steps is unknown.", "That check is of clean faces. Among spectators only two values were checked, water's binding among O on Ru and CO's barrier to burning among O on Rh (with 0.44 of a layer, against the measured 0.5), and the mean absolute error was 0.18 eV (20% of the mean size) in rev-vdW-DF2, 0.33 (37%) in r²SCAN+rVV10, 0.18 (21%) in optB88-vdW and 0.27 (30%) in RPBE. These are too few for a pass.", "A lower arrangement may exist. A fragment that is no step's reactant has seldom had such a start.", "Of 161 random states and tops on covered faces, a search twice as long from another seed found one lower by over 0.1 eV for 29 (18%), by 1.12 eV at most, and only a higher one for 25. It found one for 1 of the 2 that had none.", "In 14 random cases with no spin in the narrower cells, VASP's r²SCAN+rVV10 gave the saddles' heights over their two ends within 0.008 eV of this program's on average (1.0% of their mean size), and 0.04 eV at worst."], "outcome": "The top is a saddle that was converged on DFT's forces, with a negative curvature along its mode. DFT relaxations from its two sides gave the structures before and after it. Those could stop at 0.05 eV/Å, so either may be a shelf and no true minimum.", "top_above_the_reactants_eV": {"covered": {"rev-vdW-DF2": 1.05, "r²SCAN+rVV10": 0.75, "optB88-vdW": 1.5, "RPBE": 3.53, "range": "2.78 eV, 163% of their mean size (0.75 eV without RPBE)"}, "clean": {"rev-vdW-DF2": 0.36, "r²SCAN+rVV10": 0.38, "optB88-vdW": 0.49, "RPBE": 0.59}}, "top_above_the_free_molecule_eV": {"covered": {"rev-vdW-DF2": 0.58, "r²SCAN+rVV10": 0.18, "optB88-vdW": 0.84, "RPBE": 3.89, "range": "3.71 eV, 270% of their mean size (0.66 eV without RPBE)", "signs": "agree"}, "clean": {"rev-vdW-DF2": -3.04, "r²SCAN+rVV10": -3.62, "optB88-vdW": -2.73, "RPBE": -0.48}}, "rise_of_the_top_from_the_clean_face_eV": {"rev-vdW-DF2": 3.62, "r²SCAN+rVV10": 3.8, "optB88-vdW": 3.57, "RPBE": 4.37, "range": "0.80 eV, 21% of their mean size (0.23 eV without RPBE)", "signs": "agree"}, "rates": {"about": "By transition-state theory, at kT/h over the highest in free energy of the top and the two sides, with no tunnelling, diffusion or count of equivalent paths. Where two fragments meet, a constant is per site, and is to be multiplied by both coverages. The adsorbate's atoms vibrate harmonically on a rigid slab, with imaginary modes and those under 50 cm⁻¹ raised to that, which understates the entropy of what is loosely bound. They leave out the layer's own vibrations and the entropy of its arrangements. The products apart have no energy here, so no rise to them is counted.", "°C": [200, 300, 400], "forward": {"rev-vdW-DF2_zero_point_change_to_the_top_eV": -0.22, "rev-vdW-DF2_prefactor_over_the_top_at_300_°C_per_s": "1.7e+10", "log10_rate_constant_per_s": {"rev-vdW-DF2": [1.4, 2.9, 4.0], "r²SCAN+rVV10": [4.6, 5.5, 6.3], "optB88-vdW": [-3.4, -1.0, 0.7], "RPBE": [-25.0, -18.8, -14.5], "range": [29.6, 24.3, 20.8], "range_without_RPBE": [8.0, 6.5, 5.6]}}, "from_the_gas": {"about": "Of an ideal gas that is trapped at every collision, and then either leaves or takes this step, on 15 sites a nm². It assumes a free way to where the path begins, which may be a ready hole in the layer, so the real chance may be orders of magnitude lower.", "collisions_per_site_and_s_at_10_Pa": [5200.0, 4700.0, 4400.0], "log10_chance_per_collision_if_the_way_in_is_free": {"rev-vdW-DF2": [-11.3, -10.4, -9.7], "r²SCAN+rVV10": [-7.0, -6.9, -6.7], "optB88-vdW": [-14.0, -12.7, -11.7], "RPBE": [-46.5, -39.5, -34.5], "range": [39.5, 32.6, 27.8], "range_without_RPBE": [7.0, 5.8, 5.0]}}}, "in_rev-vdW-DF2": {"apart": {"Ru(tmm)(CO)3*": "it lies clear of the slab"}, "along_the_path": {"before": {"eV_against_the_top_on_the_structures_mesh": -0.21, "parting_C2–H3_Å": 1.17, "bonded": "Ru to 2 Ru; C to 3 Ru (×2); H to 1 Ru; O to 1 Ru"}, "top": {"eV_against_the_top_on_the_structures_mesh": 0.0, "parting_C2–H3_Å": 1.55, "bonded": "Ru to 2 Ru; C to 3 Ru (×2); H to 1 Ru (×2); O to 1 Ru"}, "after": {"eV_against_the_top_on_the_structures_mesh": -0.49, "parting_C2–H3_Å": 3.06, "bonded": "Ru to 2 Ru; C to 3 Ru (×2); H to 3 Ru; H to 1 Ru; O to 1 Ru"}}, "at_the_top": {"bonds_to_the_slab_Å": {"Ru1–Ru(s)": [3.0, 3.01], "C2–Ru(s)": [2.1, 2.13, 2.29], "H3–Ru(s)": [1.64], "H4–Ru(s)": [1.92], "C12–Ru(s)": [2.12, 2.12, 2.29], "O13–Ru(s)": [2.1]}, "own_bonds_Å": {"C2–H4": 1.17, "Ru1–C5": 2.25, "C2–C5": 1.48, "Ru1–C6": 2.32, "C5–C6": 1.41, "Ru1–C9": 2.27, "C5–C9": 1.43, "Ru1–C12": 2.08, "C12–O13": 1.28, "Ru1–C14": 1.9, "C14–O15": 1.16, "Ru1–C16": 1.87, "C16–O17": 1.16}, "bader_charge_e": -1.03, "bader_charges_e": {"Ru1": 0.68, "C2": -0.33, "C5": -0.05, "C6": -0.12, "C9": -0.16, "C12": 0.26, "O13": -1.06, "C14": 0.95, "O15": -1.11, "C16": 0.93, "O17": -1.11}, "work_function_eV": {"the_layer_alone": 4.09, "with_it": 4.31}, "wavenumbers_cm-1": "741i 63 70 92 95 107 116 125 167 172 231 266 292 321 337 358 387 412 424 436 453 467 479 498 535 550 563 619 660 757 786 826 882 897 940 961 1013 1248 1263 1319 1373 1444 1465 1940 1952 1984 2293 2933 3057 3065 3145", "to_the_nearest_spectators_Å": ["H10–H(l) 1.92", "O13–H(l) 2.39", "H3–C(l) 2.46"], "structure_Å": "Ru1 0.00 0.00 2.70; C2 2.43 1.60 1.49; H3 3.91 1.15 1.58; H4 2.53 2.73 1.77; C5 2.05 0.92 2.75; C6 1.36 1.51 3.83; H7 1.09 2.56 3.80; H8 1.46 1.07 4.82; C9 2.21 -0.49 2.83; H10 2.78 -0.94 2.01; H11 2.42 -0.94 3.81; C12 -1.60 -0.59 1.50; O13 -2.66 -1.13 1.98; C14 -1.40 0.80 3.71; O15 -2.15 1.17 4.51; C16 -0.05 -1.30 4.05; O17 -0.04 -2.05 4.94; Ru(s) -0.27 -1.38 0.05; Ru(s) 1.04 0.96 0.05; Ru(s) 3.76 0.95 -0.04; Ru(s) 2.39 3.29 -0.07; Ru(s) -1.64 0.95 0.05; Ru(s) -3.05 -1.41 -0.07; H(l) 4.33 -1.95 2.54; H(l) -3.05 -3.44 2.46; C(l) 5.36 3.05 2.15"}}, "notes": ["Ru(tmm)(CO)3* is bound differently on the clean face (Ru to 3 Ru; C to 3 Ru; H to 1 Ru; C to 1 Ru (×2)), so the two faces' values are of unlike states.", "The two faces' tops are bound in unlike ways, so their difference includes a change of path.", "In RPBE the reactant lies above the free molecule at this structure, so barriers and rates from that state mean little there."], "doubts": ["Some of these results are doubtful; see the notes after them."], "notes_on_the_results": {"doubts": ["In rev-vdW-DF2 1 of 5 starts of Ru(tmm)(CO)3* on the clean face didn't stay as they were. The lowest of those became Ru(tmm)(CO)2* + CO*, 0.20 eV below the given state, which may be short-lived."]}, "run_times": ["a search for a fragment's layers with the learned potential PET-MAD (180 atoms): 4,801 s on 16 vCPUs (Intel Xeon).", "anneals by molecular dynamics, and relaxations with a learned potential, and not DFT (150 atoms): 109 s on one shared H100.", "relaxations with a learned potential, and not DFT (150 atoms): 3 s on one shared H100.", "rev-vdW-DF2 relaxation of a slab in our DFT code, 4 runs (150 atoms): 424 to 1,070 s each on 16 vCPUs (Intel Xeon).", "rev-vdW-DF2 single point on a slab in our DFT code, with a search for lower electronic states, 3 runs (150 atoms): 98 to 1,345 s each on 16 vCPUs (AMD EPYC).", "a search for a fragment's poses with the learned potential PET-MAD (117 atoms): 906 s on 16 vCPUs (AMD EPYC).", "a search for a step's saddles with the learned potential PET-MAD, 2 runs (117 to 167 atoms): 574 to 1,875 s each on 16 vCPUs (AMD EPYC).", "a search for a fragment's poses among spectators with the learned potential PET-MAD (167 atoms): 2,019 s on 16 vCPUs (AMD EPYC).", "rev-vdW-DF2 search for a saddle and its ends in our DFT code, with the learned potential PET-MAD choosing the steps (167 atoms): 1,787 s on 16 vCPUs (Intel Xeon).", "r²SCAN+rVV10 single point on a slab in our DFT code, with a search for lower electronic states, 2 runs (150 to 167 atoms): 724 to 1,213 s each on 16 vCPUs (Intel Xeon).", "optB88-vdW single point on a slab in our DFT code, with a search for lower electronic states, 2 runs (150 to 167 atoms): 156 to 180 s each on 16 vCPUs (AMD EPYC).", "RPBE single point on a slab in our DFT code, with a search for lower electronic states, 2 runs (150 to 167 atoms): 133 to 172 s each on 16 vCPUs (AMD EPYC, Intel Xeon).", "a run of our DFT code that needed more memory (167 atoms): 546 s on 16 vCPUs (AMD EPYC).", "rev-vdW-DF2 single point on a slab in our DFT code, with a search for lower electronic states (167 atoms): 1,047 s on 32 vCPUs (Intel Xeon).", "rev-vdW-DF2 force constants of an adsorbate by finite differences in our DFT code, 3 runs (167 atoms): 1,102 to 3,371 s each on 16 vCPUs (AMD EPYC, Intel Xeon)."]}